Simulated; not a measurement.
{"title": "Diffusion of H through Ni₂Si, as an interstitial", "series": ["H in silicides, between the sites", "Light impurities in Ni₂Si, between the sites"], "method": "Plane-wave PAW DFT in VASP 6.6.1, in a neutral periodic cell of the ideal crystal, of fixed size, with no spin–orbit coupling. The supercells have no spin, though PBEsol tested the guest's main structures for a moment. The learned potentials PET-OMat-S 1.0 and PET-MAD-S 1.6 proposed structures and shaped the optimiser's steps, and give none of the values. r²SCAN relaxed them with quicker settings: a coarse 2×2×2 k-mesh, a smearing of 0.2 eV, a cutoff of 400 eV, and softer PAW datasets, some with fewer semicore shells. Those also gave the guest's force constants, by central differences with the host held still. Its final energies are single points at 500 eV, with the recommended or harder datasets, on a 6×6×5 mesh in the coarse mesh's density (Harris's energy), extrapolated from a smearing of 0.1 eV to none. For those each structure was given any symmetry that it had within 0.1 Å, and stretched to those datasets' lattice, which was relaxed at 800 eV. r²SCAN+rVV10, PBEsol and RPBE gave single points at those structures on the coarse mesh, stretched to each one's own lattice (for r²SCAN+rVV10 only to first order, by the pressure), and take r²SCAN's correction for the mesh and its force constants. Each relaxed its own gases and elements.", "search": "Between them the potentials found 15 forms and tried 104 paths. r²SCAN's runs on those that could matter numbered 18 for single points, 3 for relaxations and 8 for searches for saddles. Each new saddle that converged was followed down to its ends. Twenty random cases were searched again, harder and from another seed but with the same potentials. They gave no path that was over 0.02 eV (1%) lower. The guest may push out a host atom that stays near, but the crystal has no other defect. In a real film, grain boundaries are often much faster than the lattice.", "definitions": "A migration barrier is the highest saddle of the lowest path found on which the guest can travel without end in those directions, over its lowest form. Directions are on the conventional cell's three axes. The diffusivity is a lone interstitial's, from harmonic transition-state theory for each hop found, summed over the crystal's network of them. It counts only the guest's own vibrations, and leaves out the host's, tunnelling, recrossing, expansion, melting and changes of phase. The theory fails where a barrier is under a few kT, and an error of 0.1 eV is 0.75 decades at 400 °C. The activation energy and D₀ are those of the tangent to ln D against 1/kT. The permeability is the interstitials' steady flux times a film's thickness, with 1 bar of each named gas on one side and no guest on the other. It assumes a dilute solution, surfaces in equilibrium with the gases, and that no compound of the guest forms, so under a reactive gas it's only a coefficient, to be scaled down to the guest's real activity. A relaxation volume is the defect's swelling of the crystal at a fixed shape: the rise in the cell's pressure times its volume, over the bulk modulus for an even scaling of the perfect crystal. A free crystal's can differ much where the crystal is anisotropic or its atoms shift under pressure, and a small one even in sign. The strain energy is roughly what the even swelling would release, and hasn't been taken off.", "known_errors": "The main method was set against measurements of hydrogen in compounds: 1 of its activation energies was off by 22% (0.10 eV too high). That had too few cases for a verdict. Any other quantity here is unchecked. In tests, a still finer mesh moved barriers by up to 0.04 eV (3%) in eight cases, harder datasets at 600 eV by up to 0.01 eV (1%) in six, and a self-consistent density by as much in five. The fine mesh's own correction can be 0.2 eV (about 10%), so the path that the coarse one chose may not be quite the lowest. The cell's size wasn't tested. Relaxation volumes come from the coarse mesh, and were up to 12% off for five interstitials, and probably about 20% for copper's vacancy, though one doubtful test gave 50%. A hop that seemed to lie well under the highest had only one single point, which can miss its top.", "host": {"name": "Ni₂Si", "structure": "Co₂Si type", "space_group": "Pnma (62)", "r²SCAN lattice constants, Å": [4.942, 3.697, 7.008], "r²SCAN bulk modulus, under a uniform stretch with no relaxation, GPa": 226, "supercell": "96 sites, about 10 Å or more from their images", "formation energy, eV per atom": {"r²SCAN": -0.54, "r²SCAN+rVV10": -0.55, "PBEsol": -0.63, "RPBE": -0.52}, "r²SCAN mean Bader charges, e": {"Ni": -0.29, "Si": 0.57}}, "traps": "In r²SCAN, the Ni vacancy binds this guest by 0.38 eV. In r²SCAN, the Si vacancy binds this guest by 1.16 eV. Such traps lower the effective diffusivity, but not the steady permeation by interstitials.", "values": {"migration barrier along [0 1 0], eV": {"static": {"r²SCAN": 0.43, "r²SCAN+rVV10": 0.45, "PBEsol": 0.48, "RPBE": 0.33}, "with zero-point energies": {"r²SCAN": 0.45, "r²SCAN+rVV10": 0.47, "PBEsol": 0.5, "RPBE": 0.35}}, "migration barrier within the (1 0 0) plane, eV": {"static": {"r²SCAN": 0.48, "r²SCAN+rVV10": 0.49, "PBEsol": 0.51, "RPBE": 0.4}, "with zero-point energies": {"r²SCAN": 0.5, "r²SCAN+rVV10": 0.51, "PBEsol": 0.54, "RPBE": 0.42}}, "migration barrier in all three dimensions, eV": {"static": {"r²SCAN": 0.49, "r²SCAN+rVV10": 0.5, "PBEsol": 0.53, "RPBE": 0.42}, "with zero-point energies": {"r²SCAN": 0.53, "r²SCAN+rVV10": 0.55, "PBEsol": 0.57, "RPBE": 0.46}}, "agreement": "r²SCAN, r²SCAN+rVV10, PBEsol and RPBE put the lowest static barrier from 0.33 to 0.48 eV, a spread of 35% of r²SCAN's value. Only r²SCAN is at its own minimum and saddle, which may explain part of that.", "diffusivity in the fastest direction": {"direction, in r²SCAN at 400 °C": "along [0 1 0]", "log₁₀ D, with D in m²/s": {"100 °C": {"r²SCAN": -12.5, "r²SCAN+rVV10": -12.7, "PBEsol": -13.1, "RPBE": -11.2}, "400 °C": {"r²SCAN": -9.6, "r²SCAN+rVV10": -9.7, "PBEsol": -9.9, "RPBE": -8.9}, "800 °C": {"r²SCAN": -8.3, "r²SCAN+rVV10": -8.3, "PBEsol": -8.4, "RPBE": -7.9}}, "activation energy at 400 °C, eV": {"r²SCAN": 0.48, "r²SCAN+rVV10": 0.5, "PBEsol": 0.53, "RPBE": 0.38}, "log₁₀ D₀ at 400 °C, with D₀ in m²/s": {"r²SCAN": -6.0, "r²SCAN+rVV10": -6.0, "PBEsol": -6.0, "RPBE": -6.1}}, "diffusivity in the slowest direction": {"direction, in r²SCAN at 400 °C": "along [1 0 0]", "log₁₀ D, with D in m²/s": {"100 °C": {"r²SCAN": -13.2, "r²SCAN+rVV10": -13.4, "PBEsol": -13.8, "RPBE": -12.3}, "400 °C": {"r²SCAN": -10.0, "r²SCAN+rVV10": -10.1, "PBEsol": -10.3, "RPBE": -9.5}, "800 °C": {"r²SCAN": -8.6, "r²SCAN+rVV10": -8.7, "PBEsol": -8.8, "RPBE": -8.3}}, "activation energy at 400 °C, eV": {"r²SCAN": 0.52, "r²SCAN+rVV10": 0.54, "PBEsol": 0.57, "RPBE": 0.45}, "log₁₀ D₀ at 400 °C, with D₀ in m²/s": {"r²SCAN": -6.1, "r²SCAN+rVV10": -6.1, "PBEsol": -6.1, "RPBE": -6.1}}, "r²SCAN's diffusivity of deuterium over that of H": {"100 °C": 0.95, "400 °C": 0.81, "800 °C": 0.75}, "log₁₀ of the permeability in the fastest direction, in atoms m⁻¹ s⁻¹": {"under H₂": {"100 °C": {"r²SCAN": 0.0, "r²SCAN+rVV10": 0.2, "PBEsol": 2.5, "RPBE": -0.1}, "400 °C": {"r²SCAN": 8.7, "r²SCAN+rVV10": 8.8, "PBEsol": 10.1, "RPBE": 8.6}, "800 °C": {"r²SCAN": 12.7, "r²SCAN+rVV10": 12.8, "PBEsol": 13.6, "RPBE": 12.7}}}}, "the lowest form, in r²SCAN": {"form": "The guest lies 1.57 Å from the nearest site, which is one of Ni.", "guest's nearest atoms' distances, Å": {"Ni": [1.63, 1.71, 1.87, 1.87, 1.96], "Si": [1.89]}, "guest's Bader charge, e": -0.24, "guest's Bader volume, Å³": 2.7, "quanta of the guest's vibrations, meV": [41, 89, 159], "relaxation volume, Å³": 2.7, "strain energy of the fixed cell, eV": 0.0, "atoms around the guest (x y z from it, Å)": "Ni 0.94 0.00 -1.33; Ni -1.56 0.00 -0.68; Ni -0.13 1.83 0.37; Ni -0.13 -1.83 0.37; Si -0.77 0.00 1.73; Ni 1.55 0.00 1.21; Si -0.32 1.87 -1.95; Si -0.32 -1.87 -1.95; Si 2.17 1.86 -0.01; Si 2.17 -1.86 -0.01; Ni -0.91 0.00 -3.14; Si -2.80 1.86 -0.01; Si -2.80 -1.86 -0.01; Ni 0.50 -1.83 2.86; Ni 0.50 1.83 2.86; Ni 3.39 0.00 -0.65"}, "the highest saddle for travel along [0 1 0], in r²SCAN": {"on a hop in which": "the guest moves 1.49 Å", "form": "The guest lies 1.35 Å from the nearest site, which is one of Ni.", "guest's nearest atoms' distances, Å": {"Ni": [1.56, 1.6], "Si": [1.8]}, "guest's Bader charge, e": -0.28, "guest's Bader volume, Å³": 3.0, "quanta of the guest's vibrations across the path, meV": [132, 191], "relaxation volume, Å³": 3.8, "strain energy of the fixed cell, eV": 0.01, "atoms around the guest (x y z from it, Å)": "Ni -1.54 0.00 0.25; Ni 0.50 0.00 -1.52; Si 1.63 0.00 0.76; Ni 0.09 1.78 1.22; Ni 0.09 -1.78 1.22; Si -0.86 1.86 -1.00; Si -0.86 -1.86 -1.00; Ni 2.00 1.84 -0.56; Ni 2.00 -1.84 -0.56; Si -1.15 0.00 2.53; Ni -1.97 0.00 -2.26; Ni 1.12 0.00 2.96"}, "the highest saddle for travel within the (1 0 0) plane, in r²SCAN": {"on a hop in which": "the guest moves 2.45 Å", "form": "The guest lies 1.41 Å from the nearest site, which is one of Ni.", "guest's nearest atoms' distances, Å": {"Ni": [1.56, 1.56], "Si": [1.82, 1.86]}, "guest's Bader charge, e": -0.4, "guest's Bader volume, Å³": 3.2, "quanta of the guest's vibrations across the path, meV": [121, 203], "relaxation volume, Å³": 3.5, "strain energy of the fixed cell, eV": 0.01, "atoms around the guest (x y z from it, Å)": "Ni 0.11 1.40 -0.67; Ni -0.96 -0.59 1.08; Si 1.53 -0.61 0.77; Si -1.23 -0.58 -1.26; Ni 1.54 -0.55 -1.57; Ni 0.76 1.27 1.88; Ni 0.10 -2.42 -0.60; Ni -2.37 1.28 0.04; Ni 2.58 1.30 0.03; Si -1.52 1.29 2.30; Ni 0.74 -2.42 1.90; Si 0.99 1.29 -2.85; Ni -1.77 1.29 -2.44; Ni -2.36 -2.41 0.04; Ni -0.95 3.13 1.06; Si 1.32 3.14 0.67; Ni -0.31 -0.56 -3.43"}, "the highest saddle for travel in all three dimensions, in r²SCAN": {"on a hop in which": "the guest moves 1.98 Å", "form": "The guest lies 1.33 Å from the nearest site, which is one of Ni.", "guest's nearest atoms' distances, Å": {"Ni": [1.55, 1.56, 1.94], "Si": [1.71]}, "guest's Bader charge, e": -0.4, "guest's Bader volume, Å³": 3.1, "quanta of the guest's vibrations across the path, meV": [160, 214], "relaxation volume, Å³": 3.9, "strain energy of the fixed cell, eV": 0.01, "atoms around the guest (x y z from it, Å)": "Ni -0.68 0.65 -1.23; Ni 0.04 0.56 1.46; Si 0.80 -1.48 0.30; Ni 1.82 0.53 -0.43; Ni -1.57 -1.31 0.58; Si 0.60 2.43 0.21; Ni 0.79 -1.31 -2.04; Si -1.88 -1.31 -1.69; Si -2.25 0.53 1.82; Ni -1.68 2.39 0.59; Ni -3.09 0.51 -0.42; Ni 1.44 -1.32 2.50; Si 2.68 0.53 1.82; Ni 0.86 2.40 -2.07; Ni -0.61 -3.15 -1.03; Si 0.29 0.54 -3.33; Ni -1.03 -1.31 3.08"}, "path": {"about": "These hops can be repeated without end, with any steps between forms that differ by under 0.35 Å, which are taken to have no barrier and aren't listed. Energies here are r²SCAN's with the quicker settings, which can be 0.1 eV or more off, over form A, which is the lowest. A form with no energy wasn't fully relaxed in DFT, and its shape may be a learned potential's. A is in none of these hops, so the barrier includes their forms' height over it, and reaching them from A may cost more.", "forms": {"A": {"energy, eV": 0.0, "form": "The guest lies 1.57 Å from the nearest site, which is one of Ni.", "guest's nearest atoms' distances, Å": {"Ni": [1.63, 1.71, 1.87, 1.87, 1.96], "Si": [1.89]}}, "B": {"energy, eV": 0.23, "form": "The guest lies 1.58 Å from the nearest site, which is one of Ni.", "guest's nearest atoms' distances, Å": {"Ni": [1.69, 1.69, 1.72], "Si": [1.83, 1.89]}}}, "hops": [{"from": "B", "to": "B", "in which": "the guest moves 0.67 Å", "top, eV": 0.26}, {"from": "B", "to": "B", "in which": "the guest moves 1.49 Å", "top, eV": 0.43}]}, "run_times": ["a perfect crystal, relaxed in r²SCAN in VASP, 4 runs (1 to 12 atoms): 64 to 1,853 s each on 32 vCPUs (AMD EPYC, Intel Xeon).", "a perfect crystal, relaxed in PBEsol in VASP, 3 runs (1 to 12 atoms): 35 to 659 s each on 32 vCPUs (AMD EPYC, Intel Xeon).", "a perfect crystal, relaxed in RPBE in VASP, 3 runs (1 to 12 atoms): 33 to 1,436 s each on 32 vCPUs (AMD EPYC, Intel Xeon).", "a perfect crystal, relaxed in r²SCAN+rVV10 in VASP, 3 runs (1 to 12 atoms): 77 to 718 s each on 32 vCPUs (AMD EPYC, Intel Xeon).", "a reference gas, relaxed in r²SCAN in VASP, with its vibrations (2 atoms): 197 s on 16 vCPUs (AMD EPYC).", "a reference gas, relaxed in PBEsol in VASP, with its vibrations (2 atoms): 195 s on 16 vCPUs (AMD EPYC).", "a reference gas, relaxed in RPBE in VASP, with its vibrations (2 atoms): 90 s on 16 vCPUs (AMD EPYC).", "a reference gas, relaxed in r²SCAN+rVV10 in VASP, with its vibrations (2 atoms): 550 s on 16 vCPUs (AMD EPYC).", "single points in r²SCAN and r²SCAN+rVV10 in VASP, with Bader charges by critic2, and r²SCAN's levels on the fine mesh, 9 runs (96 to 97 atoms): 2,489 to 5,325 s each on 32 vCPUs (AMD EPYC, Intel Xeon).", "a PBEsol single point in VASP, on the coarse mesh, 9 runs (96 to 97 atoms): 372 to 639 s each on 16 vCPUs (AMD EPYC, Intel Xeon).", "a RPBE single point in VASP, on the coarse mesh, 9 runs (96 to 97 atoms): 406 to 755 s each on 16 vCPUs (AMD EPYC, Intel Xeon).", "a search for forms and paths with the learned potential PET-OMat-S 1.0, which only proposes structures (97 atoms): 596 s on 8 vCPUs (AMD EPYC).", "a search for forms and paths with the learned potential PET-MAD-S 1.6, which only proposes structures (97 atoms): 1,686 s on 8 vCPUs (AMD EPYC).", "the choice of the next runs, with any further paths from the learned potential PET-OMat-S 1.0, 5 runs: 2 s each on 4 vCPUs (AMD EPYC, Intel Xeon).", "a r²SCAN single point in VASP, to screen a proposed structure, 18 runs (97 atoms): 353 to 891 s each on 16 vCPUs (AMD EPYC, Intel Xeon).", "a r²SCAN relaxation in VASP, with the guest's force constants, 3 runs (97 atoms): 1,239 to 2,944 s each on 32 vCPUs (AMD EPYC, Intel Xeon).", "a r²SCAN search for a saddle in VASP, with the guest's force constants and a descent to its ends, 8 runs (97 atoms): 1,206 to 5,774 s each on 32 vCPUs (AMD EPYC, Intel Xeon).", "PBEsol single points in VASP, with and without spin, 2 runs (97 atoms): 1,465 to 1,550 s each on 16 vCPUs (AMD EPYC, Intel Xeon)."]}